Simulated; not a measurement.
{"series": "Binding of C₂O₄²⁻, to give Pb(II) with n × oxalate, at a net charge of +2 − 2n", "what_changes": "the number of ligands, n", "about": "These values are gathered from the members' own records, and the series may have further members that aren't given here. A pair of members is compared in the methods that have both. The methods disagree on it if two put it in opposite orders, each by more than any stated margin, and it's otherwise too close to tell if one is within that margin. Signs are counted likewise. A percentage is null where the mean size is within the margin. Agreement between methods doesn't show that they're right.", "quantities": [{"quantity": "log₁₀ K of binding, with 12 outer waters", "methods_and_checks": ["Single points in def2-TZVPD and SMD water, with any CCSD(T) in a local approximation (DLPNO) and near its basis limit, on B3LYP-D4's structures and vibrations of the lowest forms that a learned potential proposed, at 25 °C. Any CCSD(T) has ωB97M-V's outer waters. All methods share their arrangements, which scatter by about 6 kJ/mol a solute, so small differences between members may be chance. Against 553 binding constants that were measured, or follow from measured constants, ωB97M-V's values with 12 outer waters were 2.5 powers of ten off on average (50% of their mean size), with a mean error of +1.8. The other methods' average misses were: PBE0-D3(BJ) 3.3, r²SCAN-D4 2.9, CCSD(T) 2.5 (on 131). Between like-charged cases that differ only in the ion or the ligand, the 2741 changes were off by 67% of their measured mean size, and 92% of the 1754 of a power of ten or more had the right sign. Within one oxidation state, the 2708 changes were off by 67% of their measured mean size, and 92% of the 1736 of a power of ten or more had the right sign. The check of ωB97M-V, whose marks were 2 powers of ten, 50% and 85%, was missed."], "members": [{"member": "n = 1", "note": "[Pb(H₂O)₆]²⁺ + C₂O₄²⁻ ⇌ [Pb(C₂O₄)(H₂O)₃] + 3 H₂O.", "ωB97M-V": 7.5, "PBE0-D3(BJ)": 7.9, "r²SCAN-D4": 8.1}, {"member": "n = 2", "note": "[Pb(C₂O₄)(H₂O)₃] + C₂O₄²⁻ ⇌ [Pb(C₂O₄)₂(H₂O)]²⁻ + 2 H₂O.", "ωB97M-V": 1.8, "PBE0-D3(BJ)": 1.9, "r²SCAN-D4": 1.2}], "agreement": {"margin": 0.5, "all methods": {"on_each_member's_sign": {"agree": 2, "disagree": 0}, "on_each_pair's_order": {"agree": 1, "disagree": 0}}, "PBE0-D3(BJ) against ωB97M-V": {"on_each_member's_sign": {"agree": 2, "disagree": 0}, "on_each_pair's_order": {"agree": 1, "disagree": 0}, "mean_difference": 0.25, "mean_absolute_difference_as_percent_of_the_mean_size": 5.4, "mean_absolute_difference_in_changes_between_members_as_percent_of_their_mean_size": 5.3}, "r²SCAN-D4 against ωB97M-V": {"on_each_member's_sign": {"agree": 2, "disagree": 0}, "on_each_pair's_order": {"agree": 1, "disagree": 0}, "mean_difference": 0.0, "mean_absolute_difference_as_percent_of_the_mean_size": 12.9, "mean_absolute_difference_in_changes_between_members_as_percent_of_their_mean_size": 21.1}}}, {"quantity": "log₁₀ K of binding, with no outer waters", "methods_and_checks": ["Single points in def2-TZVPD and SMD water, with any CCSD(T) in a local approximation (DLPNO) and near its basis limit, on B3LYP-D4's structures and vibrations of the lowest forms that a learned potential proposed, at 25 °C. Each species' form was chosen by ωB97M-V, allowing for outer waters, and so needn't be its lowest without them, or in another method. Against 553 binding constants that were measured, or follow from measured constants, ωB97M-V's values with no outer waters were 9.3 powers of ten off on average (185% of their mean size), with a mean error of +9.3. The other methods' average misses were: PBE0-D3(BJ) 10.0, r²SCAN-D4 10.1, LC-ωPBE-D3(BJ) 10.4, CCSD(T) 9.1 (on 188). Between like-charged cases that differ only in the ion or the ligand, the 2741 changes were off by 121% of their measured mean size, and 93% of the 1754 of a power of ten or more had the right sign. Within one oxidation state, the 2708 changes were off by 120% of their measured mean size, and 93% of the 1736 of a power of ten or more had the right sign. The check of ωB97M-V, whose marks were 2 powers of ten, 50% and 85%, was missed."], "members": [{"member": "n = 1", "note": "[Pb(H₂O)₆]²⁺ + C₂O₄²⁻ ⇌ [Pb(C₂O₄)(H₂O)₂] + 4 H₂O.", "ωB97M-V": 16.0, "PBE0-D3(BJ)": 15.9, "r²SCAN-D4": 15.4, "LC-ωPBE-D3(BJ)": 17.1, "CCSD(T)": 19.2}, {"member": "n = 2", "note": "[Pb(C₂O₄)(H₂O)₂] + C₂O₄²⁻ ⇌ [Pb(C₂O₄)₂]²⁻ + 2 H₂O.", "ωB97M-V": 8.4, "PBE0-D3(BJ)": 8.0, "r²SCAN-D4": 8.5, "LC-ωPBE-D3(BJ)": 8.7, "CCSD(T)": 8.8}], "agreement": {"margin": 0.5, "all methods": {"on_each_member's_sign": {"agree": 2, "disagree": 0}, "on_each_pair's_order": {"agree": 1, "disagree": 0}}, "PBE0-D3(BJ) against ωB97M-V": {"on_each_member's_sign": {"agree": 2, "disagree": 0}, "on_each_pair's_order": {"agree": 1, "disagree": 0}, "mean_difference": -0.25, "mean_absolute_difference_as_percent_of_the_mean_size": 2.0, "mean_absolute_difference_in_changes_between_members_as_percent_of_their_mean_size": 3.9}, "r²SCAN-D4 against ωB97M-V": {"on_each_member's_sign": {"agree": 2, "disagree": 0}, "on_each_pair's_order": {"agree": 1, "disagree": 0}, "mean_difference": -0.25, "mean_absolute_difference_as_percent_of_the_mean_size": 2.9, "mean_absolute_difference_in_changes_between_members_as_percent_of_their_mean_size": 9.2}, "LC-ωPBE-D3(BJ) against ωB97M-V": {"on_each_member's_sign": {"agree": 2, "disagree": 0}, "on_each_pair's_order": {"agree": 1, "disagree": 0}, "mean_difference": 0.7, "mean_absolute_difference_as_percent_of_the_mean_size": 5.7, "mean_absolute_difference_in_changes_between_members_as_percent_of_their_mean_size": 10.5}, "CCSD(T) against ωB97M-V": {"on_each_member's_sign": {"agree": 2, "disagree": 0}, "on_each_pair's_order": {"agree": 1, "disagree": 0}, "mean_difference": 1.8, "mean_absolute_difference_as_percent_of_the_mean_size": 14.8, "mean_absolute_difference_in_changes_between_members_as_percent_of_their_mean_size": 36.8}}}, {"quantity": "the product's shortest bond from the centre to that ligand, in Å", "methods_and_checks": ["B3LYP-D4 in C-PCM water, with no outer waters. Each species' form was chosen by ωB97M-V, allowing for outer waters, and so needn't be its lowest without them, or in another method."], "members": [{"member": "n = 1", "note": "In [Pb(C₂O₄)(H₂O)₂].", "B3LYP-D4": 2.362}, {"member": "n = 2", "note": "In [Pb(C₂O₄)₂]²⁻.", "B3LYP-D4": 2.386}]}]}